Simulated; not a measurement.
{"formula": "Sr2Bi2Se5", "space_group": "P-3m1", "property": "band gap under pressure", "method": {"name": "r²SCAN+rVV10, from cells of slightly less and more volume with the shape and atoms relaxed, at 0 K", "program": "dft", "known_error": "In our tests of r²SCAN on nine mostly stiff crystals without moments, the gap's dE/d ln V was on average 1.0 eV from the measured one and its dE/dP 7 meV per GPa, though a soft crystal's error per GPa can be many times that."}, "notes": ["Its molecules, chains or layers are only weakly bound to one another, so the modulus, and any slope per GPa, is rough.", "The remaining notes are on the crystal's structure and ground state.", "The ground state's two gaps alone don't show whether spin–orbit coupling has inverted the bands.", "Without spin–orbit coupling, the gap in r²SCAN+rVV10 of a compound of Pb, Bi or Po can be far wider than the real one, as it is in PbTe and Bi₂Te₃.", "With spin–orbit coupling a gap in r²SCAN+rVV10 is usually too narrow, unless the bands are inverted, so it needn't be nearer the real one than the gap without."], "caution": "Some of these results are doubtful; see the notes after them.", "structure": {"cell": {"a": 4.27, "c": 16.909}, "sites": [["Sr", "2d", "1/3", "2/3", 0.1094], ["Bi", "2c", 0, 0, 0.3316], ["Se", "1a", 0, 0, 0], ["Se", "2d", "1/3", "2/3", 0.4189], ["Se", "2d", "1/3", "2/3", 0.7819]], "relaxed_in": "r²SCAN+rVV10", "starting_structure": "a calculated one, made by putting other elements into a structure from the Materials Project or the Crystallography Open Database and relaxing it with the learned potential PET-OMat"}, "values": {"gap_slope_with_pressure_meV_per_GPa": null, "gap_slope_with_log_volume_eV": null, "least_direct_gap_slope_with_log_volume_eV": null, "hydrostatic_bulk_modulus_GPa": 36.4}, "ground_state": {"method": "r²SCAN+rVV10", "program": "dft", "energy_above_hull_meV_per_atom": 36, "band_gap_eV": 0.96, "band_gap_with_spin_orbit_eV": 0.38, "magnetic_order": "none"}, "notes_on_the_results": {"notes": ["With 2% less and more volume (steps of 0.02 in ln V), and the shape and atoms relaxed, the pressure changes by +0.81 and −0.65 GPa, which is a bulk modulus of 36.4 GPa. Each 1% of volume changes a by 0.21% and c by 0.58%.", "The r²SCAN+rVV10 gap changes by −57 meV when squeezed and by +72 meV when stretched. Those make no single slope. The squeezed side alone gives a dE/d ln V of 2.83 eV and the stretched side 3.62, and neither counts as a result.", "The least direct gap changes by −57 meV when squeezed and by +72 meV when stretched. Those make no single slope. The squeezed side alone gives a dE/d ln V of 2.83 eV and the stretched side 3.62, and neither counts as a result.", "Spin–orbit coupling more than halves the gap in r²SCAN+rVV10, so these values, which leave it out, may be far off."]}, "run_times": {"this_property": ["r²SCAN+rVV10 relaxation in a fixed cell, 5 runs (9 atoms, 225 k-points): from 10 s (3 steps) to 19 s (5 steps) on 16 vCPUs (AMD EPYC), summing to 69 s.", "r²SCAN+rVV10 single point with band energies, 3 runs (9 atoms, bands at 26 k-points): from 10 s (36 k-points) to 15 s (144 k-points) on 4 vCPUs (AMD EPYC), summing to 37 s.", "Together these used 21 vCPU-minutes."]}}